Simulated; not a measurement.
{"formula": "Au2ZnSn", "space_group": "P2_1/m", "property": "optical response and colour of a metal", "method": {"name": "r²SCAN", "program": "our DFT code", "known_error": "In our tests on 21 metals, its reflectance near 633 nm missed the measured one by 4 percentage points in the median, but by 19 to 28 in copper, TiN and AuAl₂, and in an earlier test by 38 in VN."}, "notes": ["The spectrum is that of independent particles, without local fields or spin–orbit coupling. The free electrons' damping isn't calculated, but taken as 0.1 eV. The transitions between bands are smeared by 0.1 eV, and their lifetimes, which would smooth peaks and dips, are left out.", "A reflectance is a flat surface's at normal incidence, and the colour is that of its mirror reflection in daylight. They and ε are means over polarisations. The film is free-standing and has that mean ε, and the sunlight is AM1.5G. The sphere is far smaller than the wavelength, and a value for a range is a mean over photon energy.", "r²SCAN puts the filled d bands of Au too high, so any transitions from them begin too low, in a true metal by some tenths of an eV.", "The lowest plasmon is taken as the first energy at which ε₁ rises through zero with an ε₂ under 2, or under 5 if that zero is sharp. The strongest peak of energy loss can lie far higher. Over 8 eV ε₁ often grazes zero, so the plasmon can be many eV wide, and another zero could have counted. Its energy hasn't been tested against measurement."], "structure": {"cell": {"a": 5.53, "b": 3.86, "c": 7.564, "beta": 107.68}, "sites": [["Au", "2e", 0.0673, 0.25, 0.3722], ["Au", "2e", 0.6636, 0.25, 0.7981], ["Zn", "2e", 0.6134, 0.25, 0.4199], ["Sn", "2e", 0.2198, 0.25, 0.8962]], "relaxed_in": "r²SCAN", "starting_structure": "a calculated one from the Alexandria database"}, "values": {"unscreened_plasma_energy_of_free_electrons_eV": 7.53, "least_unscreened_plasma_energy_over_polarisations_eV": 6.82, "polarisation_of_plasmon_and_onset": "in the direction in which the crystal conducts best", "lowest_plasmon_eV": 10.56, "interband_onset_eV": null, "reflectance_percent": {"450 nm": 75, "550 nm": 79, "633 nm": 82, "650 nm": 82}, "permittivity_at_633_nm": {"ε1": -26, "ε2": 16}, "interband_ε2": {"0.5 eV": 93, "0.75 eV": 70, "1 eV": 69, "1.25 eV": 48, "1.5 eV": 27, "2 eV": 15, "3 eV": 8.3, "5 eV": 4.2}, "plasmonic_quality_−ε1/ε2_at_633_nm": 1.6, "colour_CIELAB": {"L*": 91, "a*": 0, "b*": 4, "C*": 4}, "sunlight_absorbed_by_an_opaque_piece_percent": 18, "daylight_through_a_10_nm_film_percent": 21, "width_of_hyperbolic_range_eV": 0.0, "absorption_of_a_small_sphere_in_water_um2_per_um3": {"400 to 700 nm": 11, "700 to 1350 nm": 1.7}, "mean_interband_ε2_from_800_to_2500_nm": 60}, "ground_state": {"method": "r²SCAN", "program": "our DFT code", "energy_above_hull_meV_per_atom": 60, "magnetic_order": "none"}, "repeats": [{"of": "a metal's optical spectrum", "report": ["Where the record gives no value, any figure that this repeat has for it isn't a value either.", "Optical spectrum by independent particles, in VASP with r²SCAN, on the structure that r²SCAN relaxed in our DFT code, without local fields or spin–orbit coupling. It takes from our DFT code what the highest bands add to ε₁. The free electrons' damping isn't calculated, but taken as 0.1 eV. VASP smears the transitions by 0.25 eV, against 0.1 in our DFT code, so more of the lowest ones' absorption can show at 0.5 eV.", "The free electrons' plasma energy is 7.79 eV (8.0 at 45° from c, 8.0 along b and 7.4 at 28° from a). With the other transitions, the lowest plasmon lies at 10.68 eV, where the mean ε₁ rises through zero and ε₂, with the free electrons' part, is 1.6.", "The transitions between bands give a mean ε₂ of 106 at 0.5 eV, 71 at 1 eV, 15 at 2 eV, 8.0 at 3 eV and 4.1 at 5 eV. It is already over 1 at 0.3 eV, the lowest energy that is looked at, so no onset is given. A clear window, in which it stays under 1 just above the plasmon, is looked for only where the plasmon lies under 5 eV.", "At 633 nm (1.96 eV) the mean ε is −27 + 17i, so that −ε₁/ε₂ is 1.6, and a flat surface reflects 83%, as a mean over polarisations. With the polarisation, the reflectance runs from 79 to 86%, a contrast of 8 points by the unrounded values.", "It reflects 76% at 450 nm, 80% at 550 nm and 83% at 650 nm. In daylight that is a lightness L* of 92, with a* = 0 (red is positive and green negative) and b* = 3 (yellow is positive and blue negative), for a chroma of 3.", "An opaque piece absorbs 17% of sunlight (AM1.5G), and a free film 10 nm thick, with its ε averaged over directions, would pass 20% of daylight.", "A sphere of it in water, far smaller than the wavelength, has a cross-section for absorption, in μm² for each μm³, of 9.8 from 400 to 700 nm and 1.5 from 700 to 1350 nm, as means over photon energy. It has no strong, clear peak between 0.5 and 5 eV, but rises to 128 by 5 eV. The sphere's plasmon needs ε₁ near −3.5 and a small ε₂.", "From 800 to 2500 nm the transitions between bands give a mean ε₂ of 65. Within that range their ε₂ is 106 at 0.5 eV, 79 at 0.75 eV, 71 at 1 eV, 53 at 1.25 eV and 28 at 1.5 eV.", "Between 0.3 and 8 eV, ε₁ has opposite signs for two polarisations over no range that is 0.05 eV wide, so it isn't hyperbolic.", "These values are from the mean of the spectra on several k-meshes, whose plasma energies are 7.7, 7.8 and 7.9 eV."]}], "notes_on_the_results": {"notes": ["The free electrons' plasma energy is 7.53 eV (7.9 at 41° from c, 7.8 along b and 6.8 at 23° from a). The plasmon is given for light polarised in the direction in which the crystal conducts best. With the transitions between bands, the lowest plasmon lies at 10.56 eV, where that polarisation's ε₁ rises through zero and ε₂, with the free electrons' part, is 1.6.", "For light polarised in the direction in which the crystal conducts best, the ε₂ of the transitions between bands is already over 1 at 0.3 eV, the lowest energy that is looked at, so no onset is given. A clear window, in which it stays under 1 just above the plasmon, is looked for only where the plasmon lies under 5 eV.", "At 633 nm, by axis, ε is −32 + 14i at 32° from c, −26 + 16i along b and −20 + 19i at 14° from a. Depending on the polarisation, the reflectance runs from 76 to 87%, a contrast of 11 points.", "The absorption of a small sphere of it in water has no strong, clear peak between 0.5 and 5 eV, but rises to 123 μm² per μm³ by 5 eV. The sphere's plasmon needs ε₁ near −3.5 and a small ε₂."]}, "run_times": {"this_property": ["Our DFT code, r²SCAN single point with independent-particle optics (8 atoms, 384 k-points, 192-point k-mesh for the optics, 111 bands, k·p interpolation between the k-points): 1.8 min on 4 vCPUs (Intel Xeon)."]}}